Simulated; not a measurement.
{"formula": "Ba2IrZn3Sn4", "space_group": "P-4m2", "property": "optical response and colour of a metal", "method": {"name": "r²SCAN", "program": "dft", "known_error": "In our tests on 21 metals, its reflectance near 633 nm missed the measured one by 4 percentage points in the median, but by 19 to 28 in copper, TiN and AuAl₂, and in an earlier test by 38 in VN."}, "notes": ["The spectrum is that of independent particles, without local fields or spin–orbit coupling. The free electrons' damping isn't calculated, but taken as 0.1 eV. The transitions between bands are smeared by 0.1 eV, and their lifetimes, which would smooth peaks and dips, are left out.", "A reflectance is a flat surface's at normal incidence, and the colour is that of its mirror reflection in daylight. They and ε are means over polarisations. The film is free-standing and has that mean ε, and the sunlight is AM1.5G. The sphere is far smaller than the wavelength, and a value for a range is a mean over photon energy. The dip is the lowest clear local minimum from 390 to 750 nm, and its place is only rough.", "The lowest plasmon is taken as the first energy at which ε₁ rises through zero with an ε₂ under 2, or under 5 if that zero is sharp. The strongest peak of energy loss can lie far higher. Over 8 eV ε₁ often grazes zero, so the plasmon can be many eV wide, and another zero could have counted. Its energy hasn't been tested against measurement."], "structure": {"cell": {"a": 4.75, "c": 11.1}, "sites": [["Ba", "2g", 0, 0.5, 0.2408], ["Ir", "1a", 0, 0, 0], ["Zn", "1b", 0.5, 0.5, 0], ["Zn", "2g", 0, 0.5, 0.6361], ["Sn", "1c", 0.5, 0.5, 0.5], ["Sn", "1d", 0, 0, 0.5], ["Sn", "2g", 0, 0.5, 0.8838]], "relaxed_in": "r²SCAN", "starting_structure": "a calculated one from the Alexandria database"}, "values": {"unscreened_plasma_energy_of_free_electrons_eV": 4.46, "least_unscreened_plasma_energy_over_polarisations_eV": 2.37, "polarisation_of_plasmon_and_onset": "across c", "lowest_plasmon_eV": 11.4, "interband_onset_eV": null, "reflectance_percent": {"450 nm": 46, "550 nm": 59, "633 nm": 59, "650 nm": 58}, "permittivity_at_633_nm": {"ε1": -4.9, "ε2": 18}, "dip_in_reflectance": {"wavelength_nm": 420, "reflectance_percent": 44}, "interband_ε2": {"0.5 eV": 60, "0.75 eV": 41, "1 eV": 36, "1.25 eV": 18, "1.5 eV": 17, "2 eV": 17, "3 eV": 11, "5 eV": 7.4}, "plasmonic_quality_−ε1/ε2_at_633_nm": 0.27, "colour_CIELAB": {"L*": 81, "a*": -3, "b*": 11, "C*": 11}, "sunlight_absorbed_by_an_opaque_piece_percent": 39, "daylight_through_a_10_nm_film_percent": 30, "width_of_hyperbolic_range_eV": 0.0, "absorption_of_a_small_sphere_in_water_um2_per_um3": {"400 to 700 nm": 20, "700 to 1350 nm": 6.1}, "mean_interband_ε2_from_800_to_2500_nm": 33}, "ground_state": {"method": "r²SCAN", "program": "dft", "energy_above_hull_meV_per_atom": 121, "magnetic_order": "none"}, "notes_on_the_results": {"notes": ["The free electrons' plasma energy is 4.46 eV (5.2 across c and 2.4 along c). The plasmon is given for light polarised across c, where the crystal conducts best. With the transitions between bands, the lowest plasmon lies at 11.40 eV, where that polarisation's ε₁ rises through zero and ε₂, with the free electrons' part, is 0.68.", "For light polarised across c, the ε₂ of the transitions between bands is already over 1 at 0.3 eV, the lowest energy that is looked at, so no onset is given. A clear window, in which it stays under 1 just above the plasmon, is looked for only where the plasmon lies under 5 eV.", "At 633 nm, by axis, ε is −11 + 19i across c and 7.6 + 15i along c. Depending on the polarisation, it reflects 66% across c and 44% along c, a contrast of 23 points by the unrounded values.", "The absorption of a small sphere of it in water has no strong, clear peak between 0.5 and 5 eV, but rises to 74 μm² per μm³ by 5 eV. The sphere's plasmon needs ε₁ near −3.5 and a small ε₂.", "From 1.31 eV to 4.03 eV, ε₁ is negative for one polarisation and positive for another, and that is the widest of several such stretches. But to count as hyperbolic it has to be larger in size than ε₂ in both, and no such range is 0.05 eV wide. Within that stretch it comes nearest at 1.90 eV, where ε is −11 + 20i across c and 7.5 + 14i along c."]}, "run_times": {"this_property": ["r²SCAN single point with independent-particle optics (10 atoms, 256 k-points, 128-point k-mesh for the optics, 151 bands, k·p interpolation between the k-points): 2.0 min on 4 vCPUs (AMD EPYC)."]}}